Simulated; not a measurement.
{"formula": "TlMgCrF6", "space_group": "Ima2", "property": "Bader charges", "method": {"name": "r²SCAN+U (U = 1 eV on Cr), with Bader's analysis of the density", "program": "our DFT code", "known_error": "In our tests on over 100 crystals, our DFT code's and VASP's mean charges of an element differed by 0.01 e in the median, and by about 0.3 e at most, in perchlorates, where our DFT code's match a calculation with all the electrons."}, "notes": ["Sites are numbered by element in the order of the structure's list, and are given only where an element's atoms differ by 0.05 e or more.", "A Bader charge is not an oxidation state: in a salt it's usually smaller, and in an alloy it also counts how the atoms share the space.", "Our own script averages the atoms' charges, and gives any maximum of the density on a bond between two like atoms of a non-metal or metalloid to those atoms.", "The values leave out spin–orbit coupling.", "The remaining notes are on the crystal's structure and ground state.", "In our tests on five chlorides and bromides, the gap in r²SCAN with a U was up to 1.5 eV too narrow. We have tested no fluoride, whose gap may be several eV too narrow.", "r²SCAN+U can choose the wrong magnetic order, or give one to a crystal that really has none."], "caution": "The crystal's structure or ground state is in some doubt; see the notes after the results.", "values": {"mean_charges_e": {"Tl": 0.91, "Mg": 1.8, "Cr": 2.08, "F": -0.8}, "charges_of_unlike_sites_e": {"F1": -0.88, "F2": -0.73, "F3": -0.79, "F4": -0.79}, "mean_basin_volumes_Å3": {"Tl": 33.6, "Mg": 4.4, "Cr": 7.4, "F": 14.6}}, "structure": {"cell": {"a": 7.252, "b": 10.238, "c": 7.271}, "sites": [["Tl", "4b", 0.25, 0.1605, 0], ["Mg", "4a", 0, 0, 0.4061], ["Cr", "4b", 0.25, 0.7498, 0.1515], ["F", "4b", 0.25, 0.0732, 0.3909], ["F", "4b", 0.25, 0.6865, 0.4015], ["F", "8c", 0.0592, 0.6305, 0.095], ["F", "8c", 0.0634, 0.6253, 0.7055]], "relaxed_in": "r²SCAN+U (U = 1 eV on Cr)", "starting_structure": "a calculated one from the Alexandria database"}, "ground_state": {"method": "r²SCAN+U", "program": "our DFT code", "energy_above_hull_meV_per_atom": 0, "magnetic_order": "antiferromagnetic", "kind_of_order_is_decided_in_this_method": false}, "notes_on_the_results": {"notes": ["The remaining notes are on the crystal's structure and ground state.", "The crystal's relaxation began in space group Imma with 18 atoms in the primitive cell, and didn't keep that symmetry.", "The magnetic order is undecided, since the lowest states are too close to rank with confidence.", "The gap depends on the order: in r²SCAN+U and on the same k-points, another state, with a net moment of 3.0 μB per formula unit, has a gap that is 0.45 eV narrower."]}, "run_times": {"this_property": ["Our DFT code, r²SCAN+U single point with Bader charges (36 atoms, 108 k-points, spin-polarised): 3.2 min on 16 vCPUs (Intel Xeon)."]}}